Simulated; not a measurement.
{"formula": "YB12", "space_group": "Fm-3m", "property": "core-level shift in X-ray photoemission", "of": {"line": "Y 3d", "reference": "yttrium, in space group 194"}, "method": {"name": "r²SCAN without spin–orbit coupling, with a core electron lifted to the Fermi level on one atom in a supercell of 104 atoms, and the valence electrons relaxed (ΔSCF). Our own script subtracts the reference crystal's result", "program": "VASP 6.6.1", "known_error": "In our tests on 43 lines of metals it missed the measured shifts by 0.3 eV on average, and Pd's and Pt's in intermetallics were about 0.6 too high."}, "notes": ["A positive shift is a higher binding energy than the reference's. The initial-state part is from the level's depth in the ground state, and the screening part is positive where the hole is screened less well than in the reference. Satellites, vibrations and surfaces are left out.", "The level's depth is from the crystal's own cell, and the screening part from two runs of the supercell with the same settings, with the hole and without. There the hole's atom is a species of its own, and the others may have softer PAW files.", "The reference was calculated at its measured structure."], "values": {"binding_energy_from_the_fermi_level_eV": 155.65, "binding_energy_shift_eV": -0.15, "initial_state_part_eV": -0.91, "screening_part_eV": 0.77, "counted_from": "the Fermi level", "reference_counted_from": "the Fermi level"}, "structure": {"cell": {"a": 7.491}, "sites": [["Y", "4a", 0, 0, 0], ["B", "48i", 0.5, 0.1689, 0.1689]], "relaxed_in": "r²SCAN", "starting_structure": "a measured one from the Crystallography Open Database"}, "ground_state": {"method": "r²SCAN", "program": "our DFT code", "energy_above_hull_meV_per_atom": 0, "magnetic_order": "none"}, "run_times": {"this_property": ["VASP, r²SCAN ground state with its core levels, 2 runs: 31 s (13 atoms, 1,024 k-points) and 54 s (2 atoms, 3,888 k-points) on 16 vCPUs.", "VASP, r²SCAN ΔSCF core-level binding energy from a ground state and a core-hole run, 2 runs (3×3×3 k-mesh): 9.4 min (36 atoms) and 14 min (104 atoms) on 16 vCPUs (AMD EPYC).", "Together these used 6.7 vCPU-hours.", "Its runs, timed or not, include those on its reference."]}}